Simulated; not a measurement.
{"formula": "KTl2MoF6", "space_group": "Fm-3m", "property": "infrared spectrum", "method": {"name": "r²SCAN+U (U = 2.7 eV on Mo), from the harmonic vibrations at Γ and the Born charges, with those charges from Berry phases, and with the electronic permittivity in HSE06", "program": "dft", "known_error": "In our tests of r²SCAN on 200 measured infrared and Raman lines of 41 crystals, half of the frequencies were within 1.6% and nine in ten within 7%, soft ones worst, but no intensity was compared with a measurement; none of those tests was on a magnet."}, "notes": ["In our tests HSE06's electronic permittivity was 5% below the measured one in MnO, and 7 to 25% below PBEsol+U's in four oxides.", "By symmetry, the optical modes are A1g + Eg + 2T2g, seen in Raman spectra alone; 4T1u, seen in infrared spectra alone; and T1g + T2u, seen in neither.", "Only a few kinds of bond are examined in naming a mode's motion, so it may also stretch others.", "The lines are at their harmonic, transverse frequencies, and a negative one is imaginary. Stability away from Γ wasn't calculated. Intensities are areas, averaged over directions and for a mole of the formula as it's written. A relative one has the largest as 100, and is null where symmetry forbids the line. Only the main shares of the kinetic energy are given.", "The values leave out spin–orbit coupling.", "The remaining notes are on the crystal's structure and ground state.", "The gap in r²SCAN+U may be too narrow, but a U on Mo or W can also open a gap in a crystal that is really a metal.", "r²SCAN+U can choose the wrong magnetic order, or give one to a crystal that really has none."], "caution": "Some of these results are doubtful; see the notes after them.", "values": {"infrared_active_lines": 4, "strongest_line_cm-1": null, "as_calculated_for_the_unstable_structure": {"strongest_line_cm-1": 484, "its_intensity_km_per_mol": 1358, "total_intensity_km_per_mol": 2121, "highest_polar_longitudinal_frequency_cm-1": 535, "lines": [{"frequency_cm-1": -94, "symmetry": "T1g", "relative_intensity": null, "raman_active": false, "kinetic_energy": "F 100%", "motion": "turns MoF₆ groups"}, {"frequency_cm-1": -42, "symmetry": "T1u", "relative_intensity": 29, "raman_active": false, "kinetic_energy": "F 45%, Tl 35%, Mo 17%", "motion": "shifts MoF₆ groups"}, {"frequency_cm-1": -39, "symmetry": "T2g", "relative_intensity": null, "raman_active": true, "kinetic_energy": "Tl 86%"}, {"frequency_cm-1": 118, "symmetry": "T2g", "relative_intensity": null, "raman_active": true, "kinetic_energy": "F 86%", "motion": "bends MoF₆ groups"}, {"frequency_cm-1": 129, "symmetry": "T2u", "relative_intensity": null, "raman_active": false, "kinetic_energy": "F 100%", "motion": "bends MoF₆ groups"}, {"frequency_cm-1": 152, "symmetry": "T1u", "relative_intensity": 26, "raman_active": false, "kinetic_energy": "K 46%, F 45%"}, {"frequency_cm-1": 236, "symmetry": "T1u", "relative_intensity": 0, "raman_active": false, "kinetic_energy": "K 44%, Mo 36%, F 20%"}, {"frequency_cm-1": 471, "symmetry": "Eg", "relative_intensity": null, "raman_active": true, "kinetic_energy": "F 100%", "motion": "stretches Mo–F antisymmetrically"}, {"frequency_cm-1": 484, "symmetry": "T1u", "relative_intensity": 100, "raman_active": false, "kinetic_energy": "F 74%, Mo 25%", "motion": "stretches Mo–F antisymmetrically"}, {"frequency_cm-1": 545, "symmetry": "A1g", "relative_intensity": null, "raman_active": true, "kinetic_energy": "F 100%", "motion": "stretches Mo–F symmetrically"}]}}, "structure": {"cell": {"a": 9.056}, "sites": [["K", "4a", 0, 0, 0], ["Tl", "8c", 0.25, 0.25, 0.25], ["Mo", "4b", 0.5, 0.5, 0.5], ["F", "24e", 0.2731, 0, 0]], "relaxed_in": "r²SCAN+U (U = 2.7 eV on Mo)", "starting_structure": "a measured one from the Crystallography Open Database"}, "ground_state": {"method": "r²SCAN+U", "program": "dft", "energy_above_hull_meV_per_atom": 14, "magnetic_order": "ferromagnetic", "kind_of_order_is_decided_in_this_method": false}, "notes_on_the_results": {"notes": ["No line or strength counts as a value, since the structure is unstable.", "The Born charges, as means over directions and each element's atoms, are 1.33 for K, 1.65 for Tl, 3.08 for Mo and −1.29 for F. A line's dipole needn't follow from the mean Born charges, since their principal values run from −1.74 to −1.06 for F.", "An imaginary frequency means that in r²SCAN+U the crystal would distort along that vibration. Moving the atoms along the vibration at 94i cm⁻¹ would lower the space group to I4/m, R-3 or C2/m, or further, depending on how its components are combined.", "The remaining notes are on the crystal's structure and ground state.", "The magnetic order is undecided, since the lowest states are too close to rank with confidence."]}, "run_times": {"this_property": ["r²SCAN+U finite-difference Γ-point phonons with their ground state (10 atoms, 5×5×5 k-mesh, spin-polarised): 50 s on 16 vCPUs (AMD EPYC).", "r²SCAN+U single point with Berry-phase polarisation, 7 runs (10 atoms, 5×5×5 k-mesh, spin-polarised): 9 to 25 s each on 4 vCPUs (AMD EPYC), summing to 1.8 min.", "HSE06 single point (10 atoms, 3×3×3 k-mesh, spin-polarised): 11 s on 16 vCPUs (AMD EPYC).", "HSE06 DFPT permittivity and Born charges with their ground state (10 atoms, 3×3×3 k-mesh, further k-points of its own for the field's response, spin-polarised): 2.1 min on 16 vCPUs (AMD EPYC).", "Together these used 58 vCPU-minutes."]}}